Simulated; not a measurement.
{"formula": "CaLa2YRu", "space_group": "P4/mmm", "property": "optical response and colour of a metal", "method": {"name": "r²SCAN", "program": "dft", "known_error": "In our tests on 21 metals, its reflectance near 633 nm missed the measured one by 4 percentage points in the median, but by 19 to 28 in copper, TiN and AuAl₂, and in an earlier test by 38 in VN."}, "notes": ["The spectrum is that of independent particles, without local fields or spin–orbit coupling. The free electrons' damping isn't calculated, but taken as 0.1 eV. The transitions between bands are smeared by 0.1 eV, and their lifetimes, which would smooth peaks and dips, are left out.", "A reflectance is a flat surface's at normal incidence, and the colour is that of its mirror reflection in daylight. They and ε are means over polarisations. The film is free-standing and has that mean ε, and the sunlight is AM1.5G. The sphere is far smaller than the wavelength, and a value for a range is a mean over photon energy. The dip is the lowest clear local minimum from 390 to 750 nm, and its place is only rough.", "r²SCAN misplaces the f levels of La, so the transitions from or to them are unreliable.", "The lowest plasmon is taken as the first energy at which ε₁ rises through zero with an ε₂ under 2, or under 5 if that zero is sharp. The strongest peak of energy loss can lie far higher. Over 8 eV ε₁ often grazes zero, so the plasmon can be many eV wide, and another zero could have counted. Its energy hasn't been tested against measurement."], "values": {"unscreened_plasma_energy_of_free_electrons_eV": 3.12, "least_unscreened_plasma_energy_over_polarisations_eV": 3.02, "polarisation_of_plasmon_and_onset": "none, as they are those of the mean ε", "lowest_plasmon_eV": 10.2, "interband_onset_eV": null, "reflectance_percent": {"450 nm": 50, "550 nm": 49, "633 nm": 53, "650 nm": 55}, "permittivity_at_633_nm": {"ε1": -3.3, "ε2": 14}, "dip_in_reflectance": {"wavelength_nm": 520, "reflectance_percent": 49}, "interband_ε2": {"0.5 eV": 69, "0.75 eV": 43, "1 eV": 28, "1.25 eV": 26, "1.5 eV": 21, "2 eV": 14, "3 eV": 12, "5 eV": 3.5}, "plasmonic_quality_−ε1/ε2_at_633_nm": 0.23, "colour_CIELAB": {"L*": 76, "a*": 2, "b*": -1, "C*": 2}, "sunlight_absorbed_by_an_opaque_piece_percent": 42, "daylight_through_a_10_nm_film_percent": 31, "width_of_hyperbolic_range_eV": 0.0, "absorption_of_a_small_sphere_in_water_um2_per_um3": {"400 to 700 nm": 20, "700 to 1350 nm": 6.4}, "mean_interband_ε2_from_800_to_2500_nm": 35}, "structure": {"cell": {"a": 5.579, "c": 5.608}, "sites": [["Ca", "1a", 0, 0, 0], ["La", "2e", 0, 0.5, 0.5], ["Y", "1c", 0.5, 0.5, 0], ["Ru", "1d", 0.5, 0.5, 0.5]], "relaxed_in": "r²SCAN", "starting_structure": "a calculated one from the Alexandria database"}, "ground_state": {"method": "r²SCAN", "program": "dft", "energy_above_hull_meV_per_atom": 62, "magnetic_order": "none"}, "notes_on_the_results": {"notes": ["The free electrons' plasma energy is 3.12 eV (3.2 across c and 3.0 along c). With the transitions between bands, the lowest plasmon lies at 10.20 eV, where the mean ε₁ rises through zero and ε₂, with the free electrons' part, is 0.42.", "The mean ε₂ of the transitions between bands is already over 1 at 0.3 eV, the lowest energy that is looked at, so no onset is given. A clear window, in which it stays under 1 just above the plasmon, is looked for only where the plasmon lies under 5 eV.", "At 633 nm, depending on the polarisation, it reflects 51% across c and 58% along c, a contrast of 6 points by the unrounded values.", "The absorption of a small sphere of it in water has no strong, clear peak between 0.5 and 5 eV, but rises to 134 μm² per μm³ by 5 eV. The sphere's plasmon needs ε₁ near −3.5 and a small ε₂.", "From 2.15 eV to 2.30 eV, ε₁ is negative for one polarisation and positive for another, and that is the widest of several such stretches. But to count as hyperbolic it has to be larger in size than ε₂ in both, and no such range is 0.05 eV wide. Within that stretch it comes nearest at 2.20 eV, where ε is 0.34 + 15i across c and −3.5 + 10i along c."]}, "run_times": {"this_property": ["r²SCAN single point with independent-particle optics (5 atoms, 320 k-points, 80-point k-mesh for the optics, 117 bands, k·p interpolation between the k-points): 46 s on 4 vCPUs (AMD EPYC)."]}}